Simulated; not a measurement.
{"formula": "La2O(CN2)2", "space_group": "C2/c", "property": "a calculation that gave no result", "of": {"calculation": "a search for hops corrected by DFT", "settings": {"ion": "La", "by": "vacancy", "directions": 1}}, "method": {"name": "a search for hops corrected by DFT, for the crystal as relaxed in r²SCAN", "program": "UPET 0.3.1, and the DFT code"}, "notes": ["The remaining notes are on the crystal's structure and ground state.", "The gap in r²SCAN is typically 20 to 30% too narrow, by our tests."], "structure": {"cell": {"a": 13.54, "b": 6.262, "c": 6.108, "beta": 104.76}, "sites": [["La", "8f", 0.1006, 0.2146, 0.0754], ["C", "8f", 0.1526, 0.2736, 0.6116], ["O", "4e", 0, 0.9741, 0.25], ["N", "8f", 0.0922, 0.3823, 0.4705], ["N", "8f", 0.2084, 0.1582, 0.7523]], "relaxed_in": "r²SCAN", "starting_structure": "a measured one from the Crystallography Open Database"}, "ground_state": {"method": "r²SCAN", "program": "dft", "energy_above_hull_meV_per_atom": 0, "magnetic_order": "none"}, "notes_on_the_results": {"notes": ["No barrier is given for La by vacancies, since DFT didn't settle the saddle in 10 steps from the learned potential's structure. The search ran in the learned potential PET-MAD, in a supercell of 72 atoms that repeats every 8.7 Å, with the crystal's lattice held. The vacancy is made by removing La³⁺, against a uniform background charge. A real vacancy may take a lower charge than that. Energies are counted from the vacancy's lowest form, and the potential's values, with the same correction for the cell's size, are in brackets. Those values and all of the potential's other figures below come from structures that the potential relaxed and DFT didn't. The hops calculated in r²SCAN are one of 4.21 Å in the ac plane, with its saddle at 1.93 eV (1.77); one of 3.86 Å in the ac plane, at 2.27 eV (2.19); one of 4.39 Å, at 2.51 eV (2.23). DFT's steps broke off before they had settled the saddle at 1.93 eV, so that energy is only the last step's, and is no result. The potential's own energies, on structures that it relaxed and DFT didn't, give 2.19 eV. Taken as they stand, DFT's give a path along c at 2.27 eV, which includes +0.25 eV for the cell's size, from structures that the potential relaxed and DFT didn't. That figure comes from a run that broke down, so it is no result. In the supercell the potential has 1.94 eV for the saddle that limits its own easiest path, and on the same structures, with no atom moved, a second potential, PET-OMat, has 1.95 eV."]}, "run_times": {"this_calculation": ["The learned potential PET-MAD, relaxations and nudged elastic bands for a vacancy's hops, then single points of the smaller cell in PET-OMat (71 atoms, at least 7 paths, minima and saddles relaxed again with 287 atoms): 14 min on 16 vCPUs (AMD EPYC).", "The learned potential PET-MAD, finite-difference Hessian to precondition DFT's steps, 4 runs (71 atoms): 44 to 55 s each on 4 vCPUs, summing to 3.3 min.", "r²SCAN single point, 19 runs (71 atoms, 1 k-point, charged cell): 15 to 22 s each on 4 vCPUs (AMD EPYC), summing to 5.7 min.", "Together these used 4.2 vCPU-hours."]}}